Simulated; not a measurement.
{"formula": "Cs2TeAt6", "space_group": "Fm-3m", "property": "refractive index and optical absorption", "method": {"name": "r²SCAN with spin–orbit coupling, by independent particles, with the shift that would give HSE06's gap without the coupling, and without excitons, local fields or phonons", "program": "dft", "known_error": "In our tests it missed 15 measured gaps of compounds of Tl, Pb or Bi by 0.4 eV on average, mostly too low, and eight refractive indices were 4% too high."}, "notes": ["Each transition is smeared by 0.1 eV, which limits how well an onset is placed.", "The remaining notes are on the crystal's structure and ground state.", "Nearly all the compounds of At from which the hull is built are copies of like elements' compounds, so a missing competing phase is likelier than usual.", "Spin–orbit coupling, left out unless a result names it, is strong in At. In our r²SCAN tests it raised four astatides' formation energies by 0.2 eV per At atom, lowered KAtF₄'s by as much, and narrowed the astatides' gaps by up to 0.9 eV.", "The ground state's two gaps alone don't show whether spin–orbit coupling has inverted the bands.", "Without spin–orbit coupling, a narrow gap in r²SCAN+rVV10 of a compound of Sb, Te, Hg or Tl can be too wide as well as too narrow.", "With spin–orbit coupling a gap in r²SCAN+rVV10 is usually too narrow, unless the bands are inverted, so it needn't be nearer the real one than the gap without."], "caution": "Some of these results are doubtful; see the notes after them.", "structure": {"cell": {"a": 11.951}, "sites": [["Cs", "8c", 0.25, 0.25, 0.25], ["Te", "4a", 0, 0, 0], ["At", "24e", 0.255, 0, 0]], "relaxed_in": "r²SCAN+rVV10", "starting_structure": "a guess, made by putting other elements into another crystal's structure, with its cell estimated from like compounds, by learned potentials and a fit to DFT's volumes"}, "values": {"refractive_index_at_long_wavelengths": 3.24, "electronic_permittivity": 10.5, "refractive_index_at_589_nm": 3.14, "abbe_number": null, "onset_of_direct_absorption_at_1_per_μm_eV": 0.95, "onset_above_band_gap_eV": 0.29, "onset_of_direct_absorption_at_10_per_μm_eV": 1.17, "direct_absorption_at_589_nm_per_μm": 28, "efficiency_of_an_ideal_solar_cell_0.5_μm_thick_by_direct_absorption_percent": 17.7}, "ground_state": {"method": "r²SCAN+rVV10", "program": "dft", "energy_above_hull_meV_per_atom": 0, "magnetic_order": "none"}, "notes_on_the_results": {"notes": ["Every transition is moved up by 0.31 eV, which without the coupling would make the least direct gap 1.49 eV, as in HSE06. The coupling narrows r²SCAN's least direct gap by 0.54 eV, to 0.64 eV, which the shift makes 0.95 eV. It narrows r²SCAN's band gap by 0.48 eV, and the same change turns the 1.14 eV in HSE06 into 0.66 eV.", "The absorption at 589 nm is rough: near that height above the edge, a sum on this k-mesh without the coupling is up to 20% off the converged absorption. The absorption that is given below without the coupling is the converged one.", "Up to 8 eV, the mean ε₂, smoothed by 0.1 eV, has peaks of 13 at 1.6 eV, 11 at 2.6 eV and 5.8 at 5.8 eV.", "Light of 589 nm lies above the direct gap, so the index there is the real part of a complex one, which we haven't tested and which can change fast with the wavelength. The index rises by 0.5501 from 656 to 486 nm, for an Abbe number of 3.9, which doesn't count, since the crystal absorbs at or near those wavelengths.", "Sunlight (AM1.5G) offers 61.1 mA/cm² above the band gap of 0.66 eV, of which a film 500 nm thick on a mirror, with no reflection at its front, absorbs 50.5 by direct transitions. With only the radiative loss of a perfect absorber with that gap, a film's efficiency would be 17.7%.", "Without the coupling, by the same functional and shift, absorption would reach 1 per μm at 1.49 eV, which is 0.35 eV above its band gap of 1.14 eV; at 589 nm the absorption would be 31 per μm and the index 3.62; a film's efficiency would be 22.5%.", "HSE06's own gap with the coupling is 0.53 eV, where this spectrum takes 0.66."]}, "run_times": {"this_property": ["r²SCAN single point, 2 runs (9 atoms): 6 s (3×3×3 k-mesh) and 12 s (5×5×5 k-mesh) on 4 vCPUs (Intel Xeon).", "r²SCAN single point with band energies, 3 runs (9 atoms, 4×4×4 k-mesh): from 20 s (bands at 7 k-points) to 34 s (bands at 33 k-points) on 4 vCPUs (Intel Xeon), summing to 75 s.", "HSE06 single point (9 atoms, 4×4×4 k-mesh): 49 s on 16 vCPUs (Intel Xeon).", "r²SCAN+SOC single point with band energies (9 atoms, 4×4×4 k-mesh, with a search for the band edges over many further k-points): 2.4 min on 16 vCPUs (Intel Xeon).", "r²SCAN+SOC ground state and band symmetries (9 atoms, 4×4×4 k-mesh): 95 s on 16 vCPUs (Intel Xeon).", "r²SCAN+SOC single point with independent-particle optics (9 atoms, 5×5×5 k-mesh, 20×20×20 k-mesh for the optics, 140 empty bands): 78 min on 32 vCPUs (Intel Xeon).", "r²SCAN single point with independent-particle optics (9 atoms, 5×5×5 k-mesh, 20×20×20 k-mesh for the optics, 70 empty bands): 5.9 min on 16 vCPUs (Intel Xeon).", "r²SCAN single point with independent-particle optics (9 atoms, 5×5×5 k-mesh, 70 empty bands, k·p interpolation between the k-points): 7.1 min on 4 vCPUs (Intel Xeon).", "Together these used 45 vCPU-hours."]}}